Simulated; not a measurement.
{"material": "PdAl₂ with Bi on 7 of 14 Al sites", "family": "alloyed compounds of solder joints and wire bonds", "design": {"compound": "PdAl2", "pad_additive": "none", "pad_percent": 30, "solder_additive": "Bi", "solder_percent": 50}, "formula": "PdAlBi", "started_from": "a structure of the plain compound from a list of calculated crystals, which a learned potential may have relaxed", "space_group_of_that_start": "Fm-3m", "method": "r²SCAN, at 0 K, with the cell and atoms relaxed and without spin–orbit coupling", "check_against_measurements": {"summary": "For plain compounds the change of volume passed its check against diffraction, where differences between two missed by 1.6 percentage points (root mean square, 106 crystals), or 2.1 for those of Fe and Co (19). So did an additive's effect on it in alloys without Fe or Co, missing by 0.8 in 10 series. The heat was compared with calorimetry on 52 crystals, and on 11 additions, whose effects it missed by 3.7 kJ for each mole of atoms, against a bar of 2.5, and the energy above rivals is unchecked.", "properties": {"change of volume": {"bar": "missed, with an error in an additive's effect of 1.01 percentage points in alloys with Fe or Co, the only ones that missed, against a bar of 1 and 1.7 for predicting no change", "least_change_taken_as_resolved": "2.2 percentage points"}, "heat of reaction": {"bar": "missed, with an error in a change of 11 kJ for each mole of atoms, against a bar of 8 and 27 for predicting no change", "least_change_taken_as_resolved": "11.1 kJ/mol of atoms"}}}, "warnings": "The compound is in the lowest of the ordered structures that were tried, which isn't always the one that is known, and it may form only when hot or under pressure. Most measured compounds of Cu, Ni, Fe and Co give out more heat than is calculated, so a positive heat needn't mean that one doesn't form. The rivals are the elements and a list of binary compounds, calculated in the same way, with no solid solutions or ternary compounds. Phonons aren't tested.", "volume_change_on_forming_from_the_solid_elements_percent": -1.44, "heat_of_formation_kJ_per_mole_of_atoms": -33.98, "energy_above_its_rivals_kJ_per_mole_of_atoms": 26.07, "rivals_lowest_mixture_by_shares_of_the_atoms": {"Bi": 0.333, "PdAl": 0.667}, "largest_move_of_an_atom_on_relaxing_angstrom": 0.75, "largest_strain_of_the_cells_shape_percent": 10.8, "passes_the_test_of_stability": false, "test_of_stability": "On relaxing, no atom moves by over 0.6 Å and the cell's shape strains by at most 12%. The crystal also lies at most 5 kJ for each mole of atoms above its rivals, or, if the compound without additives already lies above its own rivals, at most 5 kJ more than that.", "volume_cubic_angstrom_per_atom": 22.238, "density_g_per_cm3": 8.522, "structure_before_relaxing": {"cell_angstrom": [[7.879, 0.0, 0.0], [-1.3132, 7.7688, 0.0], [-1.3132, -1.5538, 7.6118]], "symbols": ["Al", "Al", "Pd", "Bi", "Al", "Pd", "Bi", "Al", "Pd", "Al", "Bi", "Pd", "Bi", "Bi", "Pd", "Al", "Bi", "Pd", "Al", "Bi", "Pd"], "fractional_positions": [[0.32143, 0.03571, 0.89286], [0.96429, 0.10714, 0.67857], [0.0, 0.0, 0.0], [0.46429, 0.60714, 0.17857], [0.10714, 0.67857, 0.96429], [0.14286, 0.57143, 0.28571], [0.60714, 0.17857, 0.46429], [0.25, 0.25, 0.25], [0.28571, 0.14286, 0.57143], [0.89286, 0.32143, 0.03571], [0.53571, 0.39286, 0.82143], [0.57143, 0.28571, 0.14286], [0.75, 0.75, 0.75], [0.39286, 0.82143, 0.53571], [0.42857, 0.71429, 0.85714], [0.03571, 0.89286, 0.32143], [0.67857, 0.96429, 0.10714], [0.71429, 0.85714, 0.42857], [0.17857, 0.46429, 0.60714], [0.82143, 0.53571, 0.39286], [0.85714, 0.42857, 0.71429]]}, "structure_after_relaxing": {"cell_angstrom": [[8.7133, -0.0086, -0.1761], [-1.459, 7.378, 0.0718], [-1.6009, -1.4314, 7.2899]], "symbols": ["Al", "Al", "Pd", "Bi", "Al", "Pd", "Bi", "Al", "Pd", "Al", "Bi", "Pd", "Bi", "Bi", "Pd", "Al", "Bi", "Pd", "Al", "Bi", "Pd"], "fractional_positions": [[0.28279, 0.04131, 0.90496], [0.98489, 0.10634, 0.6726], [0.02813, -0.00208, -1e-05], [0.44424, 0.61079, 0.21135], [0.10367, 0.67983, 0.96835], [0.13668, 0.5546, 0.27891], [0.62247, 0.15366, 0.48917], [0.23658, 0.24232, 0.25411], [0.23815, 0.16101, 0.57282], [0.96934, 0.31331, 0.01018], [0.50394, 0.39902, 0.83467], [0.50529, 0.25679, 0.15536], [0.78065, 0.7393, 0.72996], [0.34951, 0.83869, 0.55796], [0.36787, 0.72756, 0.88264], [0.0471, 0.90131, 0.31367], [0.70089, 1.00661, 0.07413], [0.78521, 0.8737, 0.40381], [0.16771, 0.46679, 0.62455], [0.83712, 0.50989, 0.34674], [0.90784, 0.41925, 0.71407]]}, "additives_sites": "One ordered arrangement, the lowest that the learned potential PET-MAD found on relaxing candidates. It also gave the starting volume.", "unused_percentage": "Where the design's additive is \"none\", nothing is added, and the percentage beside it has no effect.", "run_times": ["search of arrangements with the learned potential PET-MAD (21 atoms): 142 s on 16 vCPUs (AMD EPYC).", "r²SCAN relaxation of the cell, 2 runs (21 atoms): 1,053 to 1,394 s each on 16 vCPUs (Intel Xeon).", "r²SCAN bands in the DFT code (21 atoms): 210 s on 16 vCPUs (Intel Xeon)."]}